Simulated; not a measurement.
{"formula": "LaYO3", "space_group": "Ibca", "property": "Bader charges", "method": {"name": "r²SCAN, with Bader's analysis of the density", "program": "our DFT code", "known_error": "In our tests on over 100 crystals, our DFT code's and VASP's mean charges of an element differed by 0.01 e in the median, and by about 0.3 e at most, in perchlorates, where our DFT code's match a calculation with all the electrons."}, "notes": ["A Bader charge is not an oxidation state: in a salt it's usually smaller, and in an alloy it also counts how the atoms share the space.", "Our own script averages the atoms' charges, and gives any maximum of the density on a bond between two like atoms of a non-metal or metalloid to those atoms.", "The remaining notes are on the crystal's structure and ground state.", "The gap in r²SCAN is typically 20 to 30% too narrow, by our tests."], "caution": "The crystal's structure or ground state is in some doubt; see the notes after the results.", "structure": {"cell": {"a": 10.971, "b": 10.992, "c": 11.023}, "sites": [["La", "8a", 0, 0, 0], ["La", "8d", 0.25, 0.2236, 0], ["Y", "8c", 0.2182, 0, 0.25], ["Y", "8e", 0, 0.25, 0.2779], ["O", "16f", 0.098, 0.142, 0.1342], ["O", "16f", 0.1308, 0.1037, 0.8497], ["O", "16f", 0.1404, 0.1262, 0.3907]], "relaxed_in": "r²SCAN", "starting_structure": "an ordered model of a disordered alloy, made by putting other elements into a structure from the Materials Project or the Crystallography Open Database and relaxing it with the learned potential PET-OMat"}, "values": {"mean_charges_e": {"La": 2.1, "Y": 2.21, "O": -1.44}, "mean_basin_volumes_Å3": {"La": 19.5, "Y": 13.4, "O": 16.7}}, "ground_state": {"method": "r²SCAN", "program": "our DFT code", "energy_above_hull_meV_per_atom": 32, "magnetic_order": "none"}, "notes_on_the_results": {"notes": ["The remaining notes are on the crystal's structure and ground state.", "Another structure of this formula, one from the Materials Project in space group Pnma, lies 16 meV per atom below the crystal."]}, "run_times": {"this_property": ["Our DFT code, r²SCAN single point with Bader charges (40 atoms, 72 k-points): 22 s on 16 vCPUs (AMD EPYC)."]}}